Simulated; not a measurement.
{"formula": "Bi2Ga4O9", "space_group": "Pbam", "property": "relaxed structure and ground state", "method": {"name": "vdW-DF2", "program": "VASP 6.6.1", "in_general": "The crystal is relaxed with density functional theory in VASP, a plane-wave PAW code, using vdW-DF2, a nonlocal van der Waals functional, with spin. DFT starts from a learned potential's guess (PET-MAD or PET-OMat) where that lies near the starting structure, and from the starting structure too where the guess goes far. A few collinear magnetic orders are tried wherever a moment survives, and the relaxation keeps the starting symmetry unless such an order lowers it. All this is at 0 K, for perfectly ordered crystals, without zero-point energy, spin–orbit coupling or a Hubbard U. VASP gives the energies, forces and stresses, and our own optimiser moves the atoms and the cell, with the stress corrected for the finite cutoff.", "caveats": ["Spin–orbit coupling, which is left out, may narrow this gap. In our tests on 266 insulators with bismuth, pooled over methods from PBE and r²SCAN to hybrids and G₀W₀, it took 0.45 eV off the gap in the median, and up to 1.7."]}, "values": {"volume_Å3_per_atom": 14.35, "density_g_per_cm3": 6.49, "formation_energy_eV_per_atom": -1.762, "band_gap_eV": 2.66, "least_direct_gap_eV": 2.66, "magnetic_order": "none"}, "structure": {"cell": {"a": 8.176, "b": 8.622, "c": 6.106}, "sites": [["Bi", "4g", 0.1775, 0.3241, 0], ["Ga", "4e", 0, 0, 0.2591], ["Ga", "4h", 0.1485, 0.6615, 0.5], ["O", "2d", 0, 0.5, 0.5], ["O", "4g", 0.1488, 0.0643, 0], ["O", "4h", 0.1336, 0.0888, 0.5], ["O", "8i", 0.1262, 0.7891, 0.2438]], "relaxed_in": "vdW-DF2", "starting_structure": "a measured one from the Crystallography Open Database", "before_relaxation": {"space_group": "Pbam", "cell": {"a": 7.93, "b": 8.305, "c": 5.898}, "sites": [["Bi", "4g", 0.1744, 0.3284, 0], ["Ga", "4e", 0, 0, 0.2588], ["Ga", "4h", 0.1482, 0.6622, 0.5], ["O", "2d", 0, 0.5, 0.5], ["O", "4g", 0.1471, 0.0722, 0], ["O", "4h", 0.1341, 0.0935, 0.5], ["O", "8i", 0.1305, 0.7922, 0.2432]]}}, "measured": ["Measured at 300 K: a = 7.930 Å, b = 8.305 Å and c = 5.898 Å (Liu et al., Inorganic Chemistry, 2015; COD 4342602). The relaxed volume is 10.8% larger. In the measured cell, the relaxed fractional coordinates put every atom within 0.07 Å of its measured place."], "notes_on_the_results": {"notes": ["Relaxed Bi₂Ga₄O₉: space group Pbam, 30 atoms in the primitive cell, 14.35 Å³ per atom, 6.49 g/cm³", "Neighbours: Bi has 4 O (2 at 2.21, 1 at 2.25 and 1 at 2.51 Å) [BiO₄, all to one side, with angles of 73, 85, 87 and 152°]. Ga1 has 6 O (2 at 1.99, 2 at 2.07 and 2 at 2.09 Å) [GaO₆ octahedron, angles 80 to 98°]. Ga2 has 4 O (1 at 1.85, 1 at 1.89 and 2 at 1.92 Å) [GaO₄ tetrahedron]. O1 has 2 Ga at 1.85 Å (180° apart). O2 has 2 Ga at 2.07 Å and 2 Bi at 2.25 and 2.51 Å. O3 has 3 Ga (1 at 1.89 and 2 at 1.99 Å). O4 has 2 Ga at 1.92 and 2.09 Å and 1 Bi at 2.21 Å. The shortest Ga–Ga distance is 2.94 Å and Bi–Ga 3.43 Å.", "Formation energy: −1.762 eV per atom, from rhombohedral Bi (space group R-3m), α-Ga (space group Cmce) and O₂ molecules.", "Magnetism: no moments survive from a start with parallel spins.", "Band gap (vdW-DF2): 2.66 eV, direct, at the zone-boundary point k = (0, 0, 0.5). Spin–orbit coupling, which is left out, may narrow this gap. In our tests on 266 insulators with bismuth, pooled over methods from PBE and r²SCAN to hybrids and G₀W₀, it took 0.45 eV off the gap in the median, and up to 1.7. Here k is in the reciprocal axes of the conventional cell."]}, "run_times": {"this_calculation": ["VASP, vdW-DF2 single point, 2 runs (30 atoms): 2.1 min (3×3×3 k-mesh, spin-polarised, light settings) and 2.8 min (54 k-points) on 32 vCPUs (Intel Xeon).", "The learned potential PET-OMat, finite-difference Hessian to precondition DFT's relaxation (30 atoms): 13 s on 4 vCPUs (AMD EPYC).", "VASP, vdW-DF2 relaxation (30 atoms, 3×3×3 k-mesh, 4 steps): 4.9 min on 32 vCPUs (Intel Xeon).", "VASP, vdW-DF2 single point with band energies (30 atoms, 24 k-points, bands at 83 k-points): 10 min on 32 vCPUs (AMD EPYC).", "Together these used 11 vCPU-hours."]}}